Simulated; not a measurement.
{"formula": "BaCa3Pd8", "space_group": "P3m1", "property": "Bader charges", "method": {"name": "r²SCAN, with Bader's analysis of the density", "program": "our DFT code", "known_error": "In our tests on over 100 crystals, our DFT code's and VASP's mean charges of an element differed by 0.01 e in the median, and by about 0.3 e at most, in perchlorates, where our DFT code's match a calculation with all the electrons."}, "notes": ["Sites are numbered by element in the order of the structure's list, and are given only where an element's atoms differ by 0.05 e or more.", "A Bader charge is not an oxidation state: in a salt it's usually smaller, and in an alloy it also counts how the atoms share the space.", "Our own script averages the atoms' charges, and gives any maximum of the density on a bond between two like atoms of a non-metal or metalloid to those atoms.", "Electrons between the atoms, as in an electride, count as an atom's unless the density has a maximum there."], "values": {"mean_charges_e": {"Ba": 1.12, "Ca": 1.38, "Pd": -0.66}, "charges_of_unlike_sites_e": {"Pd1": -0.62, "Pd2": -0.61, "Pd3": -0.66, "Pd4": -0.69}, "mean_basin_volumes_Å3": {"Ba": 23.0, "Ca": 13.7, "Pd": 21.3}}, "structure": {"cell": {"a": 5.48, "c": 9.03}, "sites": [["Ba", "1a", 0, 0, 0], ["Ca", "1a", 0, 0, 0.3701], ["Ca", "1b", "1/3", "2/3", 0.4924], ["Ca", "1b", "1/3", "2/3", 0.8581], ["Pd", "1c", "2/3", "1/3", 0.4318], ["Pd", "1c", "2/3", "1/3", 0.9287], ["Pd", "3d", 0.4983, 0.5017, 0.1879], ["Pd", "3d", 0.8346, 0.1654, 0.6759]], "relaxed_in": "r²SCAN", "starting_structure": "a calculated one from the Alexandria database"}, "ground_state": {"method": "r²SCAN", "program": "our DFT code", "energy_above_hull_meV_per_atom": 54, "magnetic_order": "none"}, "run_times": {"this_property": ["Our DFT code, r²SCAN single point with Bader charges (12 atoms, 450 k-points): 2.0 min on 4 vCPUs (Intel Xeon)."]}}